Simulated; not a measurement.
{"formula": "VSbO4", "space_group": "P2_1/c", "property": "relaxed structure and formation energy", "method": {"name": "r²SCAN", "program": "dft", "known_error": "On oxides and halides in our tests, it missed measured formation enthalpies by 0.07 eV per atom and volumes by 1% on average. Its competing phases and elements may have used any of our builds. Put on one zero, their energies agreed within 0.13 meV per atom in nine of ten, but about one magnetic run in fifty ended in another state."}, "notes": ["A learned potential took the relaxation's first steps, and DFT finished it. No distortion of lower symmetry was looked for, except any that an order of spins or orbitals brings, so the crystal may be unstable against one.", "The values with spin–orbit coupling rest on a further run, with no atom moved and the spins started along c. All the others leave it out.", "The hull is built from a list of measured and predicted phases of these elements, in the same method. Most of those were relaxed by a learned potential and then loosely by DFT, which in a few left the potential's cell as it was.", "In our tests the cohesive energies of 22 transition metals missed by 0.4 eV per atom on average, and a compound carries its elements' errors in proportion.", "A label such as O1 counts that element's sites, in the structure's order.", "The formation energy is relative to bcc V, rhombohedral Sb and O₂ molecules.", "Its gap is called direct or indirect in the zone of the magnetic cell, which is twice as large as the crystal's primitive cell and folds its bands.", "r²SCAN can choose the wrong magnetic order, or give one to a crystal that really has none."], "caution": "Some of these results are doubtful; see the notes after them.", "structure": {"cell": {"a": 5.547, "b": 4.618, "c": 5.573, "beta": 112.17}, "sites": [["V", "2a", 0, 0, 0], ["Sb", "2d", 0.5, 0, 0.5], ["O", "4e", 0.1576, 0.194, 0.3535], ["O", "4e", 0.3493, 0.6999, 0.6586]], "relaxed_in": "r²SCAN", "before_relaxation": {"source": "a calculated one from the Alexandria database", "space_group": "P2_1/c", "cell": {"a": 5.643, "b": 4.692, "c": 5.653, "beta": 112.21}, "sites": [["V", "2a", 0, 0, 0], ["Sb", "2d", 0.5, 0, 0.5], ["O", "4e", 0.1588, 0.1906, 0.3539], ["O", "4e", 0.3497, 0.7015, 0.6599]]}}, "values": {"formation_energy_eV_per_atom": -2.074, "energy_above_hull_meV_per_atom": 0, "cohesive_energy_eV_per_atom": 5.17, "band_gap_eV": 0.65, "gap_is_direct": false, "least_direct_gap_eV": 0.84, "density_g_per_cm3": 5.95, "volume_Å3_per_atom": 11.02, "magnetic_order": "antiferromagnetic", "kind_of_order_is_decided_in_this_method": true, "net_moment_μB_per_formula_unit": 0.0, "formation_energy_with_spin_orbit_eV_per_atom": -2.067, "band_gap_with_spin_orbit_eV": 0.65, "dimensions_of_bonding": 3, "is_polar": false, "nearest_neighbours_Å": {"Sb–O": 1.98, "V–O": 1.99}, "neighbours": {"V": "6 O (2 at 1.99, 2 at 2.02 and 2 at 2.04 Å) [VO₆ octahedron, angles 78 to 102°]", "Sb": "6 O (2 at 1.98 and 4 at 1.99 Å) [SbO₆ octahedron, angles 80 to 100°]", "O1": "1 Sb at 1.98 Å and 2 V at 1.99 and 2.04 Å", "O2": "2 Sb at 1.99 Å and 1 V at 2.02 Å"}, "shortest_distances_of_other_pairs_Å": {"V–Sb": 3.1, "V–V": 3.62, "Sb–Sb": 3.62}, "lowest_mixture_of_other_formulas": [{"formula": "V9Sb7O32", "space_group": "P-1", "share_of_atoms": 0.889, "formation_energy_eV_per_atom": -2.145, "structure_is_from": "the Materials Project"}, {"formula": "SbO2", "space_group": "C2/c", "share_of_atoms": 0.111, "formation_energy_eV_per_atom": -1.499, "structure_is_from": "the Materials Project"}], "energy_above_that_mixture_meV_per_atom": -1}, "measured": ["Measured on SbVO4 (P42/mnm): density 5980 kg/m³."], "notes_on_the_results": {"notes": ["Through its 6 O, V shares edges with 2 Sb, and corners with 4 V (V–O–V 128°) and 4 Sb. Through its 6 O, Sb shares edges with 2 V, and corners with 4 V and 4 Sb (Sb–O–Sb 131°).", "Another structure of this formula, one from the Materials Project in space group I4_1md, lies 4 meV per atom below the crystal, which counts as a tie, and has nearly the same volume.", "Without a U, the gap in r²SCAN of a compound with moments on an open d shell can be several times too narrow."]}, "run_times": {"relaxation_and_ground_state": ["The learned potential PET-OMat, first guess at the structure, which DFT may not use (12 atoms): 10 s on 4 vCPUs (AMD EPYC).", "r²SCAN single point, 7 runs (12 atoms): from 7 s (96 k-points, light settings) to 18 s (96 k-points, spin-polarised, light settings) on 4 vCPUs (AMD EPYC), summing to 82 s.", "r²SCAN single point, 11 runs (spin-polarised): from 8 s (24 atoms, 48 k-points, light settings) to 16 s (24 atoms, 144 k-points) on 16 vCPUs (AMD EPYC), summing to 1.9 min.", "r²SCAN relaxation (12 atoms, 150 k-points, spin-polarised, 7 steps): 19 s on 16 vCPUs (AMD EPYC).", "r²SCAN single point with band energies, 4 runs (24 atoms, spin-polarised): from 11 s (48 k-points, bands at 15 k-points) to 45 s (144 k-points, bands at 154 k-points) on 16 vCPUs (AMD EPYC), summing to 97 s.", "r²SCAN+SOC single point with band energies (24 atoms, 48 k-points, bands at 15 k-points): 47 s on 16 vCPUs (AMD EPYC).", "Together these used 81 vCPU-minutes."]}}